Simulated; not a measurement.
{"series": "Reduction of As(V) with 1 × L, at a net charge of −2, to As(III), with a proton for each electron", "what_changes": "the ligand L", "about": "These values are gathered from the members' own records, and the series may have further members that aren't given here. A pair of members is compared in the methods that have both. The methods disagree on it if two put it in opposite orders, each by more than any stated margin, and it's otherwise too close to tell if one is within that margin. Signs are counted likewise. A percentage is null where the mean size is within the margin. Agreement between methods doesn't show that they're right.", "quantities": [{"quantity": "standard potential against the hydrogen electrode, in V, with 12 outer waters", "methods_and_checks": ["Single points in def2-TZVPD and SMD water, with any CCSD(T) in a local approximation (DLPNO) and near its basis limit, on B3LYP-D4's structures and vibrations of the lowest forms that a learned potential proposed, at 25 °C. Any CCSD(T) has ωB97M-V's outer waters. All methods share their arrangements, which scatter by about 6 kJ/mol a solute, so small differences between members may be chance. Against 76 potentials that were measured, or follow from measured constants, ωB97M-V's values with 12 outer waters were 0.20 V off on average (34% of their mean size), with a mean error of +0.12. The other methods' average misses were: PBE0-D3(BJ) 0.19, r²SCAN-D4 0.31, CCSD(T) 0.08 (on 12). Between like-charged cases that differ only in the ion or the ligand, the 104 changes were off by 35% of their measured mean size, and 96% of the 83 of 0.2 V or more had the right sign. Within one oxidation state, the 46 changes were off by 14% of their measured mean size, and 100% of the 35 of 0.2 V or more had the right sign. The check of ωB97M-V, whose marks were 0.3 V, 50% and 85%, was passed."], "members": [{"member": "catecholate", "note": "[AsO₃(C₆H₅O₂)]²⁻ + 2 H⁺ + 2 e⁻ ⇌ [AsO(C₆H₄O₂)(OH)]²⁻ + H₂O.", "ωB97M-V": 0.34, "PBE0-D3(BJ)": 0.36, "r²SCAN-D4": 0.31, "CCSD(T)": 0.37}, {"member": "oxalate", "note": "[AsO₂(C₂O₄)(OH)]²⁻ + 2 H⁺ + 2 e⁻ ⇌ [AsO(C₂O₄)(OH)]²⁻ + H₂O.", "ωB97M-V": 0.43, "PBE0-D3(BJ)": 0.41, "r²SCAN-D4": 0.35}, {"member": "phosphate", "note": "[AsO₂(HPO₄)(OH)]²⁻ + 2 H⁺ + 2 e⁻ ⇌ [As(PO₄)(OH)₂]²⁻ + H₂O.", "ωB97M-V": 0.43, "PBE0-D3(BJ)": 0.4, "r²SCAN-D4": 0.32, "CCSD(T)": 0.44}], "agreement": {"margin": 0.05, "all methods": {"on_each_member's_sign": {"agree": 3, "disagree": 0}, "on_each_pair's_order": {"agree": 0, "disagree": 0, "too_close_to_tell": 3}}, "PBE0-D3(BJ) against ωB97M-V": {"on_each_member's_sign": {"agree": 3, "disagree": 0}, "on_each_pair's_order": {"agree": 0, "disagree": 0, "too_close_to_tell": 3}, "mean_difference": -0.01, "mean_absolute_difference_as_percent_of_the_mean_size": 5.8, "mean_absolute_difference_in_changes_between_members_as_percent_of_their_mean_size": 55.6}, "r²SCAN-D4 against ωB97M-V": {"on_each_member's_sign": {"agree": 3, "disagree": 0}, "on_each_pair's_order": {"agree": 0, "disagree": 0, "too_close_to_tell": 3}, "mean_difference": -0.0733, "mean_absolute_difference_as_percent_of_the_mean_size": 18.3, "mean_absolute_difference_in_changes_between_members_as_percent_of_their_mean_size": 88.9}, "CCSD(T) against ωB97M-V": {"on_each_member's_sign": {"agree": 2, "disagree": 0}, "on_each_pair's_order": {"agree": 1, "disagree": 0}, "mean_difference": 0.02, "mean_absolute_difference_as_percent_of_the_mean_size": 5.2, "mean_absolute_difference_in_changes_between_members_as_percent_of_their_mean_size": 22.2}}}, {"quantity": "standard potential against the hydrogen electrode, in V, with no outer waters", "methods_and_checks": ["Single points in def2-TZVPD and SMD water, with any CCSD(T) in a local approximation (DLPNO) and near its basis limit, on B3LYP-D4's structures and vibrations of the lowest forms that a learned potential proposed, at 25 °C. Each species' form was chosen by ωB97M-V, allowing for outer waters, and so needn't be its lowest without them, or in another method. Against 76 potentials that were measured, or follow from measured constants, ωB97M-V's values with no outer waters were 0.47 V off on average (83% of their mean size), with a mean error of +0.43. The other methods' average misses were: PBE0-D3(BJ) 0.36, r²SCAN-D4 0.27, LC-ωPBE-D3(BJ) 0.44, CCSD(T) 0.29 (on 12). Between like-charged cases that differ only in the ion or the ligand, the 104 changes were off by 29% of their measured mean size, and 99% of the 83 of 0.2 V or more had the right sign. Within one oxidation state, the 46 changes were off by 18% of their measured mean size, and 100% of the 35 of 0.2 V or more had the right sign. The check of ωB97M-V, whose marks were 0.3 V, 50% and 85%, was missed."], "members": [{"member": "catecholate", "note": "[AsO₃(C₆H₅O₂)]²⁻ + 2 H⁺ + 2 e⁻ ⇌ [AsO(C₆H₄O₂)(OH)]²⁻ + H₂O.", "ωB97M-V": 0.26, "PBE0-D3(BJ)": 0.25, "r²SCAN-D4": 0.19, "LC-ωPBE-D3(BJ)": 0.17, "CCSD(T)": 0.3}, {"member": "oxalate", "note": "[AsO₂(C₂O₄)(OH)]²⁻ + 2 H⁺ + 2 e⁻ ⇌ [AsO(C₂O₄)(OH)]²⁻ + H₂O.", "ωB97M-V": 0.49, "PBE0-D3(BJ)": 0.45, "r²SCAN-D4": 0.37, "LC-ωPBE-D3(BJ)": 0.4, "CCSD(T)": 0.5}, {"member": "phosphate", "note": "[AsO₂(HPO₄)(OH)]²⁻ + 2 H⁺ + 2 e⁻ ⇌ [As(PO₄)(OH)₂]²⁻ + H₂O.", "ωB97M-V": 0.51, "PBE0-D3(BJ)": 0.48, "r²SCAN-D4": 0.39, "LC-ωPBE-D3(BJ)": 0.44, "CCSD(T)": 0.51}], "agreement": {"margin": 0.05, "all methods": {"on_each_member's_sign": {"agree": 3, "disagree": 0}, "on_each_pair's_order": {"agree": 2, "disagree": 0, "too_close_to_tell": 1}}, "PBE0-D3(BJ) against ωB97M-V": {"on_each_member's_sign": {"agree": 3, "disagree": 0}, "on_each_pair's_order": {"agree": 2, "disagree": 0, "too_close_to_tell": 1}, "mean_difference": -0.0267, "mean_absolute_difference_as_percent_of_the_mean_size": 6.3, "mean_absolute_difference_in_changes_between_members_as_percent_of_their_mean_size": 12.0}, "r²SCAN-D4 against ωB97M-V": {"on_each_member's_sign": {"agree": 3, "disagree": 0}, "on_each_pair's_order": {"agree": 2, "disagree": 0, "too_close_to_tell": 1}, "mean_difference": -0.103, "mean_absolute_difference_as_percent_of_the_mean_size": 24.6, "mean_absolute_difference_in_changes_between_members_as_percent_of_their_mean_size": 20.0}, "LC-ωPBE-D3(BJ) against ωB97M-V": {"on_each_member's_sign": {"agree": 3, "disagree": 0}, "on_each_pair's_order": {"agree": 2, "disagree": 0, "too_close_to_tell": 1}, "mean_difference": -0.0833, "mean_absolute_difference_as_percent_of_the_mean_size": 19.8, "mean_absolute_difference_in_changes_between_members_as_percent_of_their_mean_size": 8.0}, "CCSD(T) against ωB97M-V": {"on_each_member's_sign": {"agree": 3, "disagree": 0}, "on_each_pair's_order": {"agree": 2, "disagree": 0, "too_close_to_tell": 1}, "mean_difference": 0.0167, "mean_absolute_difference_as_percent_of_the_mean_size": 4.0, "mean_absolute_difference_in_changes_between_members_as_percent_of_their_mean_size": 16.0}}}]}